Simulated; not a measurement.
{"formula": "Be2Si2AsP3", "space_group": "C2", "property": "Raman spectrum", "method": {"name": "harmonic modes at Γ, from force constants, Born charges and Raman tensors by perturbation theory in r²SCAN, with Placzek's formula for a powder's areas at 532 nm and 300 K, off resonance", "program": "The DFT code, with our own scripts for the modes, their symmetries and their areas", "known_error": "In our tests on 40 insulators, half of 110 measured Raman lines were met within 1.4%, and nine in ten within 7%; the line of largest area was the one that is measured strongest in 8 of 10 crystals (whose spectra we took from memory), and no efficiency was set against a measured one."}, "notes": ["Strongest means of largest area. Widths aren't calculated, and a narrow line may stand taller.", "Only a few kinds of bond are examined in naming a mode's motion, so it may also stretch others.", "The remaining notes are on the crystal's structure and ground state.", "The gap in r²SCAN is typically 20 to 30% too narrow, by our tests."], "caution": "Some of these results are doubtful; see the notes after them.", "values": {"lines_allowed_by_symmetry": 21, "strongest_line_cm-1": 315, "strongest_line_percent_of_area": 19, "strongest_line_efficiency_1e-9_per_cm_per_sr": 960, "total_efficiency_1e-9_per_cm_per_sr": 5100, "lines": [{"frequency_cm-1": 169, "symmetry": "B", "area_percent_of_strongest": 9, "kinetic_energy_and_motion": "As 40%, P 33%, Si 20%"}, {"frequency_cm-1": 171, "symmetry": "A", "area_percent_of_strongest": 7, "kinetic_energy_and_motion": "As 37%, P 36%, Si 20%"}, {"frequency_cm-1": 200, "symmetry": "B", "area_percent_of_strongest": 35, "kinetic_energy_and_motion": "As 50%, P 28%, Si 19%"}, {"frequency_cm-1": 237, "symmetry": "B", "area_percent_of_strongest": 46, "kinetic_energy_and_motion": "P 57%, Si 18%"}, {"frequency_cm-1": 238, "symmetry": "A", "area_percent_of_strongest": 30, "kinetic_energy_and_motion": "P 49%, Si 30%"}, {"frequency_cm-1": 251, "symmetry": "A", "area_percent_of_strongest": 51, "kinetic_energy_and_motion": "P 74%, Si 18%"}, {"frequency_cm-1": 311, "symmetry": "B", "area_percent_of_strongest": 2, "kinetic_energy_and_motion": "P 80%"}, {"frequency_cm-1": 315, "symmetry": "A", "area_percent_of_strongest": 100, "kinetic_energy_and_motion": "P 72%"}, {"frequency_cm-1": 354, "symmetry": "B", "area_percent_of_strongest": 4, "kinetic_energy_and_motion": "P 64%, Si 19%, As 16%"}, {"frequency_cm-1": 433, "symmetry": "A", "area_percent_of_strongest": 2, "kinetic_energy_and_motion": "Si 69%, P 23%"}, {"frequency_cm-1": 441, "symmetry": "B", "area_percent_of_strongest": 16, "kinetic_energy_and_motion": "Si 50%, P 42%"}, {"frequency_cm-1": 459, "symmetry": "B", "area_percent_of_strongest": 4, "kinetic_energy_and_motion": "Si 63%, P 20%, Be 16%"}, {"frequency_cm-1": 468, "symmetry": "A", "area_percent_of_strongest": 14, "kinetic_energy_and_motion": "Si 58%, P 35%"}, {"frequency_cm-1": 475, "symmetry": "A", "area_percent_of_strongest": 7, "kinetic_energy_and_motion": "Si 50%, P 35%"}, {"frequency_cm-1": 484, "symmetry": "B", "area_percent_of_strongest": 9, "kinetic_energy_and_motion": "P 45%, Si 44%"}, {"frequency_cm-1": 524, "symmetry": "B", "area_percent_of_strongest": 12, "kinetic_energy_and_motion": "Be 83%; stretches Be–P"}, {"frequency_cm-1": 526, "symmetry": "A", "area_percent_of_strongest": 23, "kinetic_energy_and_motion": "Be 81%; stretches Be–P and Be–As"}, {"frequency_cm-1": 560, "symmetry": "B", "area_percent_of_strongest": 65, "kinetic_energy_and_motion": "Be 73%, P 18%; stretches Be–P and Be–As"}, {"frequency_cm-1": 564, "symmetry": "A", "area_percent_of_strongest": 56, "kinetic_energy_and_motion": "Be 76%, P 19%; stretches Be–P"}, {"frequency_cm-1": 586, "symmetry": "B", "area_percent_of_strongest": 21, "kinetic_energy_and_motion": "Be 74%, P 23%; stretches Be–P"}, {"frequency_cm-1": 588, "symmetry": "A", "area_percent_of_strongest": 15, "kinetic_energy_and_motion": "Be 86%; stretches Be–P"}], "optical_modes_by_where_symmetry_allows_them": {"Raman and infrared": "10A + 11B"}, "mean_electronic_permittivity": 8.94}, "structure": {"cell": {"a": 11.519, "b": 5.168, "c": 5.174, "beta": 116.53}, "sites": [["Be", "4c", 0.128, 0, 0.8702], ["Si", "4c", 0.1268, 0.4867, 0.3824], ["As", "2a", 0, 0.761, 0], ["P", "2b", 0, 0.2283, 0.5], ["P", "4c", 0.25, 0.2424, 0.2379]], "relaxed_in": "r²SCAN", "starting_structure": "a calculated one from the Open Quantum Materials Database"}, "ground_state": {"method": "r²SCAN", "program": "dft", "energy_above_hull_meV_per_atom": 4, "magnetic_order": "none"}, "notes_on_the_results": {"notes": ["In the vibration at 315 cm⁻¹, with the largest move of an atom taken as 0.1 Å, the first-order changes of length include +0.04 to +0.05 Å for Be–P (2.17 to 2.19 Å long), +0.06 Å for Be–As (2.24 Å long), −0.04 Å for Si–P (2.25 to 2.26 Å long) and −0.07 Å for Si–As (2.34 Å long).", "For the three strongest lines, the sites with at least 15% of the kinetic energy are: P2 (56%) and P1 (16%) in the A line at 315 cm⁻¹; Be (73%) in the B line at 560 cm⁻¹; Be (76%) and P2 (17%) in the A line at 564 cm⁻¹. An element's sites are numbered in the structure's order.", "With a least direct gap of only 1.41 eV in r²SCAN, the Raman strengths are rough, and in our test a gap of 1.2 eV gave ZnO the wrong strongest line. They grow fast as a gap narrows, so any error in the gap shows in them, and a laser of 2.33 eV that is near the real gap, or above it, gives other strengths, by resonance.", "Polar modes are given at their transverse frequencies, with only the Raman area that is scattered within about 15 cm⁻¹ of those. Their longitudinal and oblique waves scatter at other frequencies, up to 606 cm⁻¹, and are left out of the lines, the total and the shares.", "A separate calculation of its harmonic spectrum, by frozen waves, found no imaginary mode at its own wavevectors."]}, "run_times": {"this_property": ["r²SCAN DFPT Γ-point phonons, permittivity and Born charges with their ground state (8 atoms, 144 k-points, 9×9×9 k-mesh for the density and further k-points of its own for the field's response): 47 s on 16 vCPUs (AMD EPYC).", "r²SCAN DFPT Raman tensors and χ⁽²⁾ with their ground state (8 atoms, 5×5×5 k-mesh, 11×11×11 k-mesh for the density and further k-points of its own for the field's response): 4.8 min on 16 vCPUs (AMD EPYC).", "Together these used 90 vCPU-minutes."]}}